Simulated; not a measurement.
{"formula": "Rb2AuIBr6", "space_group": "P2_1/c", "property": "orbital make-up of the electronic states", "method": {"name": "r²SCAN+rVV10, with Löwdin's projections of the states", "program": "our DFT code", "known_error": "In our tests on 61 crystals, our DFT code and VASP agreed within 0.05 eV on a centre and 1 point on a share nine times in ten, but another choice of orbitals often changes a share by 10 to 60% of itself, and typically moves a centre by 0.1 eV, or by 0.3 for an early metal's d and 0.7 for a metal's p."}, "notes": ["Our DFT code projects the states on free atoms' orbitals, made orthogonal by Löwdin's method, and our own script averages over energy, so counts and shares are approximate.", "A shell's centre is the mean energy of the middle 80% of its filled states, over all its element's atoms, and its marks are the means around their 10% and 90% points. Its count includes its share of the bonds, so a formally empty shell has one too.", "Energies are from the valence-band top, and states are counted down to −12 eV, or −17 for Rb 4p, I 5p and Br 4p. A shell may have gaps between its marks, so its centre is a mean and needn't be a level. Weight in a distant band can pull a mark far out, and the centre too.", "The shares of the highest filled and the lowest empty state are means over any states that are degenerate with them. Those within 0.3 eV can differ, since a flatter band nearby can outweigh that state.", "The rest of the states lies in shells that aren't named, such as most elements' outer s, or in no orbital, as between the atoms. Most metals' empty p shells aren't projected on, so their neighbours' counts and shares take in part of that weight.", "These states are calculated without spin–orbit coupling, which would split Au 5d, Br 4p, I 5p and Rb 4p.", "The remaining notes are on the crystal's structure and ground state.", "In our tests on compounds of Rh, Ir, Pd, Pt or Au with oxygen or a halogen, the gap in r²SCAN+rVV10 was typically 30 to 50% narrower than HSE06's, which may itself be too wide.", "With spin–orbit coupling a gap in r²SCAN+rVV10 is usually too narrow, so it needn't be nearer the real one than the gap without."], "values": {"filled_shells": {"Rb 4p": {"electrons_per_atom": 6.0, "centre_eV": -9.56, "lower_mark_eV": -9.6, "upper_mark_eV": -9.5}, "Au 5d": {"electrons_per_atom": 9.2, "centre_eV": -4.01, "lower_mark_eV": -5.5, "upper_mark_eV": -1.6}, "I 5p": {"electrons_per_atom": 4.9, "centre_eV": -1.63, "lower_mark_eV": -4.2, "upper_mark_eV": -0.1}, "Br 4p": {"electrons_per_atom": 5.4, "centre_eV": -1.74, "lower_mark_eV": -4.2, "upper_mark_eV": -0.6}}, "shares_within_0.3_eV_of_the_valence_band_top_percent": {"Br 4p": 50, "I 5p": 47, "Au 5d": 2, "the rest": 1}, "shares_within_0.3_eV_of_the_conduction_band_bottom_percent": {"Br 4p": 68, "Au 5d": 27, "I 5p": 2, "the rest": 4}, "shares_of_the_highest_filled_state_percent": {"Br 4p": 56, "I 5p": 39, "Au 5d": 4, "the rest": 1}, "shares_of_the_lowest_empty_state_percent": {"Br 4p": 68, "Au 5d": 28, "the rest": 4}}, "structure": {"cell": {"a": 9.989, "b": 6.434, "c": 12.575, "beta": 118.83}, "sites": [["Rb", "4e", 0.2546, 0.0469, 0.7802], ["Au", "2a", 0, 0, 0], ["I", "2d", 0.5, 0, 0.5], ["Br", "4e", 0.0947, 0.5509, 0.7175], ["Br", "4e", 0.1485, 0.699, 0.9979], ["Br", "4e", 0.3883, 0.2018, 0.0908]], "relaxed_in": "r²SCAN+rVV10", "starting_structure": "a calculated one from the Alexandria database"}, "ground_state": {"method": "r²SCAN+rVV10", "program": "our DFT code", "energy_above_hull_meV_per_atom": 9, "magnetic_order": "none"}, "notes_on_the_results": {"notes": ["The highest energy at which Rb 4p holds most of the states is −9.49 eV, and the next band begins 3.75 eV above that."]}, "run_times": {"this_property": ["Our DFT code, r²SCAN+rVV10 single point with density of states (20 atoms, 36 k-points, 270-point k-mesh for the density of states): 1.8 min on 16 vCPUs (Intel Xeon)."]}}